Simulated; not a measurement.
{"formula": "Ba2Sr5Sb3O2", "space_group": "I4/mmm", "property": "electric field gradients and quadrupole couplings", "method": {"name": "r²SCAN+rVV10", "program": "dft", "known_error": "In our tests on 74 crystals, none a known magnet or with a U, 83 quadrupole couplings lay typically 10% from the measured ones, but small ones can be far off, and in four salts with nearly degenerate d orbitals Fe's Mössbauer splittings were mostly 1.6 to 3 times too large."}, "notes": ["The gradients are for atoms at rest. Vzz is the tensor's principal value of largest size. A coupling is the size of eQVzz/h, for the isotope's tabulated quadrupole moment Q (Stone, IAEA, INDC(NDS)-0833, 2021). A site's number counts its element's sites in the structure's order.", "Spin–orbit coupling is left out, which can move the gradients at and beside Sb. In our tests it moved some heavy elements' by next to nothing, and Bi's in Bi₂Se₃ by over half.", "The gradients are those of the magnetic state, whose order, uneven filling of the orbitals or slight distortion can give a site a gradient or an asymmetry that the structure's symmetry forbids. Where it makes a site's atoms differ, the largest is given. An NQR line leaves out the hyperfine field of that order, which would split it."], "caution": "Some of these results are doubtful; see the notes after them.", "structure": {"cell": {"a": 5.034, "c": 28.568}, "sites": [["Ba", "4e", 0, 0, 0.2032], ["Sr", "2a", 0, 0, 0], ["Sr", "8g", 0, 0.5, 0.094], ["Sb", "2b", 0, 0, 0.5], ["Sb", "4e", 0, 0, 0.3272], ["O", "4e", 0, 0, 0.0862]], "relaxed_in": "r²SCAN+rVV10", "starting_structure": "a calculated one from the Alexandria database"}, "values": {"sites": {"Ba": {"Vzz_1e21_V_per_m2": 4.95, "asymmetry": 0.0, "isotope": "137Ba", "quadrupole_coupling_size_MHz": 28.2, "highest_NQR_line_MHz": 14.1}, "Sr1": {"Vzz_1e21_V_per_m2": -13.5, "asymmetry": 0.0, "isotope": "87Sr", "quadrupole_coupling_size_MHz": 99.5, "highest_NQR_line_MHz": 16.6}, "Sr2": {"Vzz_1e21_V_per_m2": -9.58, "asymmetry": 0.12, "isotope": "87Sr", "quadrupole_coupling_size_MHz": 70.6, "highest_NQR_line_MHz": 11.8}, "Sb1": {"Vzz_1e21_V_per_m2": 1.0, "asymmetry": 0.0, "Vzz_axis": "along c", "isotope": "121Sb", "quadrupole_coupling_size_MHz": 13.1, "highest_NQR_line_MHz": 3.94}, "Sb2": {"Vzz_1e21_V_per_m2": 0.39, "asymmetry": 0.0, "Vzz_axis": "along c (towards a neighbouring Ba)", "isotope": "121Sb", "quadrupole_coupling_size_MHz": 5.15, "highest_NQR_line_MHz": 1.54}, "O": {"Vzz_1e21_V_per_m2": 0.86, "asymmetry": 0.0, "isotope": "17O", "quadrupole_coupling_size_MHz": 0.535, "highest_NQR_line_MHz": 0.16}}}, "ground_state": {"method": "r²SCAN+rVV10", "program": "dft", "energy_above_hull_meV_per_atom": 32, "magnetic_order": "ferromagnetic", "kind_of_order_is_decided_in_this_method": false}, "notes_on_the_results": {"notes": ["At Sb1, a coarser mesh of k-points changes the gradient by 9%.", "By Löwdin's projections, Sb1's p orbital along the axis of Vzz holds 1.31 electrons, and the two across it 1.31 each on average; Sb2's p orbital along the axis of Vzz holds 1.32 electrons, and the two across it 1.32 each on average. These counts move charge from anions to cations, so they compare only between sites with like neighbours, and to about 0.03 electron. In our tests an imbalance of under 0.2 electron followed the gradient poorly.", "At Ba, Sr1, Sr2 and O, a coarser mesh of k-points may change the gradient by up to a quarter, or by 0.04 × 10²¹ V/m² where it is small.", "The remaining notes are on the crystal's structure and ground state.", "The magnetic order is undecided, since no order with opposed spins was tried. DFT often gives a metal weak moments that the real one lacks, so this one's may not be real."]}, "run_times": {"this_property": ["r²SCAN+rVV10 single point with electric field gradients, 2 runs (12 atoms, spin-polarised): 38 s (256 k-points) and 55 s (675 k-points) on 16 vCPUs (AMD EPYC).", "r²SCAN+rVV10 single point (12 atoms, 256 k-points, spin-polarised): 52 s on 16 vCPUs (AMD EPYC).", "Together these used 39 vCPU-minutes."]}}